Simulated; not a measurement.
{"formula": "NaMo6Br13", "space_group": "P-1", "property": "a calculation that gave no result", "of": {"calculation": "a fit to the energies of spin orders", "settings": {"transition": "Curie"}}, "method": {"name": "a fit to the energies of spin orders, for the crystal as relaxed in r²SCAN+U+rVV10 (U = 2.7 eV on Mo)", "program": "The DFT code for the ground state"}, "notes": ["The remaining notes are on the crystal's structure and ground state.", "A U works against bonds between atoms of Mo or W, and favours moments in their place. There are such bonds in this crystal, whose energy above the hull may therefore be much too high, unless the competing phases have them too.", "r²SCAN+U+rVV10 can choose the wrong magnetic order, or give one to a crystal that really has none.", "A U can give moments to a compound with one d electron that really has none, as it does the metal SrVO₃, and VO₂, whose ions really pair."], "caution": "Some of these results are doubtful; see the notes after them.", "structure": {"cell": {"a": 9.303, "b": 9.433, "c": 14.582, "alpha": 96.79, "beta": 100.97, "gamma": 115.52}, "sites": [["Na", "2i", 0.0087, 0.2619, 0.227], ["Mo", "2i", 0.3026, 0.4924, 0.9386], ["Mo", "2i", 0.3137, 0.8822, 0.5401], ["Mo", "2i", 0.3708, 0.0429, 0.4046], ["Mo", "2i", 0.3991, 0.2767, 0.9752], ["Mo", "2i", 0.4448, 0.508, 0.1157], ["Mo", "2i", 0.4573, 0.8141, 0.4155], ["Br", "2i", 0.0288, 0.489, 0.8586], ["Br", "2i", 0.0495, 0.7103, 0.5914], ["Br", "2i", 0.1435, 0.7405, 0.3645], ["Br", "2i", 0.1449, 0.2728, 0.0291], ["Br", "2i", 0.1851, 0.0795, 0.2617], ["Br", "2i", 0.2296, 0.1161, 0.5298], ["Br", "2i", 0.2549, 0.262, 0.7972], ["Br", "2i", 0.2608, 0.9649, 0.9348], ["Br", "2i", 0.3444, 0.7174, 0.076], ["Br", "2i", 0.3786, 0.5343, 0.2909], ["Br", "2i", 0.4025, 0.6523, 0.5509], ["Br", "2i", 0.4602, 0.7077, 0.8466], ["Br", "2i", 0.4785, 0.0217, 0.7174]], "relaxed_in": "r²SCAN+U+rVV10 (U = 2.7 eV on Mo)", "starting_structure": "a measured one from the Crystallography Open Database"}, "ground_state": {"method": "r²SCAN+U+rVV10", "program": "dft", "energy_above_hull_meV_per_atom": 278, "magnetic_order": "ferrimagnetic"}, "notes_on_the_results": {"notes": ["Those differ slightly, which adds to the error of any difference between the runs, and can by itself fail a check.", "The calculation in r²SCAN+U+rVV10 (U = 2.7 eV on Mo) gave no ordering temperature. The couplings were to be fitted to the energies of collinear orders. 11 runs were made, in cells of up to 80 atoms, of which 4 are left out, for moments that changed their sizes or directions. The k-meshes have 8 to 12 points. That leaves too few to fix the couplings, so there are no values. Spins that turn over or change size with their order don't follow a Heisenberg model.", "The remaining notes are on the crystal's structure and ground state.", "The lowest calculated mixture of competing phases rests on the fitted energy of Mo, with which that metal's compounds are usually off by 0.1 eV for each of its atoms, and seldom by over 0.3. Alloys and other metal-rich compounds of Mo are left out in r²SCAN+U+rVV10, and one of them might lower the mixture.", "The gap in r²SCAN+U+rVV10 may be too narrow, but a U on Mo or W can also open a gap in a crystal that is really a metal."]}, "run_times": {"this_calculation": ["r²SCAN+U+rVV10 single point, 11 runs (spin-polarised): from 49 s (40 atoms, 12 k-points) to 4.4 min (80 atoms, 8 k-points) on 16 vCPUs, summing to 26 min.", "r²SCAN+U+rVV10 single point, 4 runs (80 atoms, 8 k-points, spin-polarised): 7.7 to 16 min each on 16 vCPUs, summing to 43 min.", "Together these used 18 vCPU-hours."]}}